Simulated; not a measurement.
{"formula": "ZnFeSi4O10", "space_group": "P4/ncc", "property": "refractive index and optical absorption", "method": {"name": "r²SCAN+U by independent particles, moved to HSE06's gap, without excitons, local fields, phonons or spin–orbit coupling", "program": "dft", "known_error": "We have no test on magnets, and in our tests on 54 other crystals with direct gaps over 1.2 eV, it missed the refractive index measured below the gap by 3% on average."}, "notes": ["In a magnet one shift for all transitions is crude, and those within an ion's own shell, which colour many such crystals, are missing.", "The onsets share the error of HSE06's gap. In our tests on 44 magnetic insulators of 3d metals, HSE06 missed the measured gap, mostly an edge of absorption, by 0.7 eV on average, and was usually too wide.", "The remaining notes are on the crystal's structure and ground state.", "In our tests on oxides, the gap in r²SCAN with a U missed measured ones by 0.5 eV on average, and was about as often too wide as too narrow.", "r²SCAN+U can choose the wrong magnetic order, or give one to a crystal that really has none."], "caution": "The crystal's structure or ground state is in some doubt; see the notes after the results.", "structure": {"origin_choice": 2, "cell": {"a": 7.228, "c": 14.781}, "sites": [["Zn", "4b", 0.75, 0.25, 0], ["Fe", "4c", 0.25, 0.25, 0.0658], ["Si", "16g", 0.0135, 0.5941, 0.145], ["O", "8f", 0.5649, 0.4351, 0.25], ["O", "16g", 0.0024, 0.1862, 0.8737], ["O", "16g", 0.0213, 0.6666, 0.4255]], "relaxed_in": "r²SCAN+U (U = 2.5 eV on Fe)", "starting_structure": "a calculated one from the Materials Project"}, "values": {"refractive_index_at_long_wavelengths": 1.66, "electronic_permittivity": 2.74, "refractive_index_at_589_nm": 1.67, "refractive_index_at_589_nm_by_polarisation": {"across c": 1.67, "along c": 1.68}, "birefringence_at_long_wavelengths": 0.005, "birefringence_at_589_nm": 0.005, "abbe_number": 54, "onset_of_direct_absorption_at_1_per_μm_eV": 5.54, "onset_above_band_gap_eV": 1.29, "onset_of_direct_absorption_at_10_per_μm_eV": 5.91, "direct_absorption_at_589_nm_per_μm": 0, "efficiency_of_an_ideal_solar_cell_0.5_μm_thick_by_direct_absorption_percent": 0.0}, "ground_state": {"method": "r²SCAN+U", "program": "dft", "energy_above_hull_meV_per_atom": 60, "magnetic_order": "antiferromagnetic", "kind_of_order_is_decided_in_this_method": false}, "notes_on_the_results": {"notes": ["Every transition is moved up by 0.67 eV, which makes the least direct gap 4.25 eV, as in HSE06. That is also its band gap.", "The transition across r²SCAN+U's least direct gap, at Γ, is forbidden or nearly so: its Kane energy 2|p|²/m is under 0.01 eV. The first transition at that point whose mean Kane energy is 1 eV or more lies 1.64 eV higher.", "Direct absorption that is under 1 per μm, but can still matter in a thick piece, begins at the least direct gap of 4.25 eV.", "The polarisations' onsets lie close together: their spread, from where one reaches 1 per μm to where all do, is 0.05 eV.", "Up to 11 eV, the mean ε₂, smoothed by 0.1 eV, has peaks of 0.56 at 6.0 eV, 1.6 at 9.2 eV and 3.1 at 10.8 eV.", "The remaining notes are on the crystal's structure and ground state.", "The magnetic order is undecided, since the lowest states are too close to rank with confidence.", "The gap depends on the order: in r²SCAN+U and on the same k-points, another state, with a net moment of 2.0 μB per formula unit, has a gap that is 0.09 eV narrower."]}, "run_times": {"this_property": ["HSE06 single point with band energies (64 atoms, 8 k-points, bands at 3 k-points, spin-polarised): 1.8 min on 32 vCPUs (Intel Xeon).", "r²SCAN+U single point with independent-particle optics (64 atoms, 75 k-points, 401 bands, k·p interpolation between the k-points, spin-polarised): 4.7 min on 16 vCPUs (Intel Xeon).", "r²SCAN+U single point with independent-particle optics (64 atoms, 75 k-points, 1 k-point for the optics, 123 empty bands, spin-polarised): 4.8 min on 16 vCPUs (Intel Xeon).", "Together these used 3.5 vCPU-hours."]}}